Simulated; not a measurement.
{"reaction": "LaCp2(OiPr) → LaCp2 + OiPr", "what": "Loss of OiPr from bis(cyclopentadienyl)(isopropoxo)lanthanum as a radical, in the gas", "ligands": {"Cp": "cyclopentadienyl", "OiPr": "isopropoxo"}, "about": "Each species is calculated as one uncharged molecule in vacuum, in its lowest form found, whatever its form in a real solid, liquid or vapour. Molecules are chosen to fill series, and some have never been made.", "series": ["Loss of OiPr from MCp2(OiPr) as a radical, in the gas", "Loss of X from LaCp2X as a radical, in the gas", "Loss of OiPr from La(OiPr)Z2 as a radical, in the gas"], "method": {"program": "The DFT code, in Gaussian basis sets, with all electrons and scalar relativity (X2C).", "structures": "Shapes, conformers and spins were searched with the learned potential OrbMol-v2. The lowest few of each spin were then relaxed in PBE0-D3(BJ), which also gave the harmonic vibrations. That used x2c-TZVPPall on C and H, and the energies' basis on other atoms.", "energies": "Single points on those structures, each with a search for lower electronic states, in x2c-TZVPPall (quadruple zeta from K on) with added diffuse functions, and with no counterpoise correction. Open shells are unrestricted, and so is a singlet where that lowers it. Each species has the spin that is lowest in ωB97M-V, which is the main method. ωB97M(2) is a double hybrid. Its second-order term can fail badly for a partly filled d shell, above all in the first row.", "CCSD(T)": "On restricted Hartree–Fock orbitals, in x2c-TZVPPall, plus MP2's change on going to x2c-QZVPPall with added diffuse functions. Hf to Hg instead have cc-pwCVTZ-PP and cc-pwCVQZ-PP, with core potentials. The valence is correlated, with any shells just under it, and the rest is frozen. It isn't extrapolated to a complete basis.", "thermal_terms": "An ideal gas at 1 bar, of rigid rotors with PBE0-D3(BJ)'s unscaled harmonic vibrations. The entropy of modes under about 100 cm⁻¹ is damped by Grimme's formula. Only one conformer counts, so entropies and free energies of floppy molecules are rough. All the methods share these terms, and the spin–orbit shift.", "charges_and_bond_orders": "Intrinsic charges and spin populations come from the DFT code's own form of intrinsic atomic orbitals, and bond orders are Wiberg–Mayer indices in similar orbitals.", "spin_orbit_coupling": "Its shift is that of self-consistent two-component PBE0, in a triple-zeta basis with spin–orbit core potentials on heavy atoms. A light degenerate radical has its first-order lowering instead, and a free F, Cl or Br atom has its hydride's shift plus that lowering (an atom's from the DFT code's built-in PBE atom)."}, "check_against_measurements": "This reaction counts as unchecked, as the check had too few cases like it. On 30 measured transition metals' bond enthalpies (nearly all to F, Cl or methyl, and none of them to Zr or Hf), ωB97M-V is off by a mean of 18 kJ/mol (4.8%), and passes the marks that were set beforehand.", "check_of_the_search": "Of 139 random reactions that were searched again, with 2.5 times the effort and other random starts, 0 of 263 species and 2 of 32 saddles came out over 4 kJ/mol lower. The largest fall in a barrier was 41 kJ/mol (13%). The reaction enthalpies moved by a mean of 0.1 kJ/mol (0.04%). That leaves out 1 whose repeat hadn't ended.", "doubts": ["Some of these results are doubtful; see the notes after them."], "products_less_reactants": {"enthalpy_at_298_K_kJ_per_mol": {"ωB97M-V": 484.1, "PBE0-D3(BJ)": 454.7, "r²SCAN-D4": 452.6, "ωB97M(2)": 477.6, "CCSD(T)": 486.1}, "its_parts_kJ_per_mol": {"ωB97M-V electronic energy": 493.2, "spin–orbit shift": -0.2, "PBE0-D3(BJ) zero-point energy": -7.2, "heating to 298 K": -1.6}, "ωB97M-V_Gibbs_energy_at_1_bar_kJ_per_mol": {"298 K": 433, "500 K": 395, "700 K": 357}, "D3(BJ)_dispersion's_part_of_PBE0's_value_kJ_per_mol": 13.3}, "the_broken_bond_in_PBE0-D3(BJ)": {"ligand": "OiPr", "distances_Å": {"La–O": 2.128}, "bond_order": 1.06, "relaxed_force_constant_N_per_m": 242, "ligand's_intrinsic_charge_e": -0.35, "ligand's_Bader_charge_e": -0.7, "electronic_energy_to_part_the_unrelaxed_fragments_kJ_per_mol": 475, "their_relaxation_afterwards_kJ_per_mol": {"the rest": -7, "the ligand": -5}}, "ceilings_on_the_rate": {"method": "A rough ceiling, as no path was searched: the equilibrium constant, times the rate at which the two products would rejoin if every collision of hard spheres 5 Å across did so, and at most kT/h. A barrier to rejoining, a change of spin or the need to line up makes the real rate lower, perhaps by powers of ten. It's the forward rate alone, in the high-pressure limit, so a small molecule at a reactor's pressure can be far slower, and a surface far faster. The rates aren't checked against measurements, and an error of 10 kJ/mol changes one 8-fold at 300 °C. The methods share their entropies, whose error can be tenfold too, and isn't in the spread.", "200 °C": {"log10_of_the_rate_per_s": {"ωB97M-V": -34.5, "PBE0-D3(BJ)": -31.2, "r²SCAN-D4": -31.0, "ωB97M(2)": -33.8, "CCSD(T)": -34.7}, "spread_across_methods_in_powers_of_ten": 3.7, "in_ωB97M-V": {"set_by": "the products' parting", "ΔH_kJ_per_mol": 482, "log10_of_the_prefactor_of_exp(−ΔH/RT)_per_s": 18.8}}, "300 °C": {"log10_of_the_rate_per_s": {"ωB97M-V": -25.1, "PBE0-D3(BJ)": -22.4, "r²SCAN-D4": -22.2, "ωB97M(2)": -24.5, "CCSD(T)": -25.3}, "spread_across_methods_in_powers_of_ten": 3.0, "in_ωB97M-V": {"set_by": "the products' parting", "ΔH_kJ_per_mol": 481, "log10_of_the_prefactor_of_exp(−ΔH/RT)_per_s": 18.8}}, "400 °C": {"log10_of_the_rate_per_s": {"ωB97M-V": -18.5, "PBE0-D3(BJ)": -16.2, "r²SCAN-D4": -16.0, "ωB97M(2)": -18.0, "CCSD(T)": -18.6}, "spread_across_methods_in_powers_of_ten": 2.6, "in_ωB97M-V": {"set_by": "the products' parting", "ΔH_kJ_per_mol": 480, "log10_of_the_prefactor_of_exp(−ΔH/RT)_per_s": 18.8}}}, "species": [{"species": "LaCp2(OiPr)", "name": "bis(cyclopentadienyl)(isopropoxo)lanthanum", "formula": "C13H17LaO", "spin": "singlet", "starts_relaxed": {"by the learned potential": 32, "by DFT, until clearly higher": 1}, "in_PBE0-D3(BJ)": {"bonds_to_the_centre": [{"ligand": "Cp", "count": 2, "binds": "by 5 of its 5 possible donor atoms", "distances_Å": {"La–C": [2.814, 2.815, 2.818, 2.829, 2.837]}, "sum_of_those_bonds'_orders": 1.0, "ligand's_intrinsic_charge_e": -0.42}, {"ligand": "OiPr", "count": 1, "distances_Å": {"La–O": 2.128}, "bond_order": 1.06, "relaxed_force_constant_N_per_m": 242, "ligand's_intrinsic_charge_e": -0.35}], "angles_degrees": {"Cp–La–Cp": [128], "Cp–La–O": [116]}, "centre's_charge_e": {"intrinsic": 1.2, "Bader": 1.99}, "dipole_moment_D": 0.95, "highest_filled_level_eV": -6.33, "orbital_gap_eV": 5.09, "zero_point_energy_kJ_per_mol": 691.8, "entropy_at_298_K_J_per_mol_K": 570, "strongest_harmonic_infrared_bands_[cm⁻¹,km/mol]": [[781, 349], [788, 102], [1025, 156], [1176, 102], [1195, 260]], "atoms_Å": "La 0.000 0.000 0.000; C -1.873 1.945 0.871; C -2.183 1.709 -0.484; C -1.138 2.239 -1.271; C -0.176 2.783 -0.403; C -0.629 2.599 0.923; H -2.485 1.672 1.719; H -3.086 1.245 -0.856; H -1.084 2.227 -2.350; H 0.739 3.277 -0.701; H -0.127 2.937 1.820; C 0.699 -2.391 1.320; C 0.572 -1.446 2.361; C -0.791 -1.115 2.488; C -1.505 -1.839 1.515; C -0.582 -2.632 0.796; H 1.618 -2.852 0.986; H 1.376 -1.076 2.984; H -1.215 -0.431 3.209; H -2.576 -1.820 1.369; H -0.820 -3.318 -0.005; C 1.387 0.096 -4.024; C 1.841 -0.807 -2.890; C 1.626 -2.274 -3.218; O 1.170 -0.475 -1.713; H 1.935 -0.116 -4.945; H 0.321 -0.053 -4.216; H 1.544 1.144 -3.762; H 2.919 -0.646 -2.734; H 2.185 -2.569 -4.109; H 0.565 -2.465 -3.399; H 1.948 -2.901 -2.385"}}, {"species": "LaCp2", "name": "bis(cyclopentadienyl)lanthanum", "formula": "C10H10La", "spin": "doublet", "⟨S²⟩_in_ωB97M-V": 0.751, "starts_relaxed": {"by the learned potential": 32, "by DFT, until clearly higher": 2}, "in_PBE0-D3(BJ)": {"bonds_to_the_centre": [{"ligand": "Cp", "count": 1, "binds": "by 5 of its 5 possible donor atoms", "distances_Å": {"La–C": [2.745, 2.759, 2.76, 2.773, 2.783]}, "sum_of_those_bonds'_orders": 1.26, "ligand's_intrinsic_charge_e": -0.35}, {"ligand": "Cp", "count": 1, "binds": "by 5 of its 5 possible donor atoms", "distances_Å": {"La–C": [2.728, 2.752, 2.758, 2.793, 2.802]}, "sum_of_those_bonds'_orders": 1.25, "ligand's_intrinsic_charge_e": -0.35}], "angles_degrees": {"Cp–La–Cp": [129]}, "centre's_charge_e": {"intrinsic": 0.71, "Bader": 1.33}, "centre's_intrinsic_spin_population": 0.95, "dipole_moment_D": 2.79, "highest_filled_level_eV": -3.16, "orbital_gap_eV": 1.9, "zero_point_energy_kJ_per_mol": 436.6, "entropy_at_298_K_J_per_mol_K": 441, "strongest_harmonic_infrared_bands_[cm⁻¹,km/mol]": [[261, 32], [764, 126], [778, 149], [796, 33], [1033, 91]], "atoms_Å": "La 0.000 0.000 0.000; C 1.328 -2.401 0.289; C 1.629 -1.962 -1.016; C 0.455 -2.049 -1.793; C -0.576 -2.543 -0.972; C -0.040 -2.754 0.316; H 2.026 -2.481 1.109; H 2.596 -1.629 -1.365; H 0.362 -1.790 -2.837; H -1.592 -2.738 -1.283; H -0.574 -3.156 1.167; C 0.038 2.046 -1.839; C -0.129 2.722 -0.611; C 1.061 2.590 0.130; C 1.968 1.827 -0.629; C 1.338 1.495 -1.848; H -0.683 1.994 -2.641; H -1.011 3.268 -0.305; H 1.253 3.006 1.110; H 2.974 1.563 -0.339; H 1.782 0.935 -2.658"}}, {"species": "OiPr", "name": "isopropoxyl radical", "formula": "C3H7O", "smiles": "CC(C)[O]", "spin": "doublet", "⟨S²⟩_in_ωB97M-V": 0.754}], "notes_on_the_results": {"doubts": ["CCSD(T) is unsure for LaCp2, whose T1 diagnostic is 0.070."]}, "run_times": ["search over shapes, conformers and spins, with the learned potential OrbMol-v2, 3 runs (11 to 32 atoms): 14 to 189 s each on 4 vCPUs (AMD EPYC).", "PBE0-D3(BJ) relaxations and vibrations, in the DFT code, 2 runs (21 to 32 atoms): 523 to 525 s each on 16 vCPUs (AMD EPYC).", "single points in four functionals, with PBE0's charges and bond orders, in the DFT code, 2 runs (21 to 32 atoms): 377 to 558 s each on 16 vCPUs (AMD EPYC, Intel Xeon).", "PBE0-D3(BJ) relaxations and vibrations, in the DFT code (11 atoms): 35 s on 4 vCPUs (AMD EPYC).", "single points in four functionals, with PBE0's charges and bond orders, in the DFT code (11 atoms): 49 s on 4 vCPUs (AMD EPYC).", "PBE0 single points without and with spin–orbit coupling, in the DFT code (32 atoms): 38 s on 16 vCPUs (AMD EPYC).", "CCSD(T) in a triple-zeta basis, and MP2 in a quadruple-zeta one, in the DFT code (32 atoms): 87 s on one H200.", "PBE0 single points without and with spin–orbit coupling, in the DFT code (21 atoms): 123 s on 8 vCPUs (AMD EPYC).", "CCSD(T) in a triple-zeta basis, and MP2 in a quadruple-zeta one, in the DFT code (21 atoms): 235 s on one H100.", "PBE0 single points without and with spin–orbit coupling, in the DFT code (11 atoms): 33 s on 4 vCPUs (AMD EPYC).", "CCSD(T) in a triple-zeta basis, and MP2 in a quadruple-zeta one, in the DFT code (11 atoms): 95 s on 8 vCPUs (AMD EPYC).", "PBE0-D3(BJ) single points of the two unrelaxed fragments, in the DFT code (21 atoms): 85 s on 8 vCPUs (AMD EPYC)."]}